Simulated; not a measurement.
{"formula": "CuSCN", "space_group": "R3m", "property": "dielectric response", "method": {"name": "r²SCAN perturbation theory, at 0 K", "program": "dft", "known_error": "In our tests against measurements, in r²SCAN, electronic permittivities under 5, in transition metals' compounds, were typically 10% off (4 crystals), and static ones under 20 were 4% off (85, mostly measured at room temperature)."}, "notes": ["Our six compounds of Cu had electronic permittivities 15 to 38% too high.", "The indices and the reflectance, at normal incidence, hold well below the gap and above the vibrations, and the polarisability is by Clausius and Mossotti's relation. A single permittivity is a mean over directions, and the single index and the reflectance follow from the mean electronic permittivity. The principal indices are listed lowest first, and the birefringence is their spread.", "Tensors have x along a and y in the plane of a and b, and a Born tensor is that of the atom at its site's listed position, with a row for each direction of the field.", "The listed frequencies are harmonic, at Γ and transverse, with each degenerate set given once. Stability away from Γ wasn't calculated.", "The static permittivity is for a cell that keeps its shape, so it leaves out any part from a piezoelectric strain.", "The remaining notes are on the crystal's structure and ground state.", "r²SCAN puts Cu's and Ag's filled d levels too high, so such a compound's gap is typically 0.6 to 1.1 eV too narrow, and can close."], "values": {"static_permittivity": 5.35, "electronic_permittivity": 4.6, "ionic_permittivity": 0.75, "refractive_index": 2.14, "principal_refractive_indices": [1.942, 1.942, 2.498], "birefringence": 0.556, "reflectance_below_the_gap": 0.132, "electronic_polarisability_Å3_per_formula_unit": 8.83, "static_permittivity_tensor": [[4.83, 0, 0], [0, 4.83, 0], [0, 0, 6.38]], "electronic_permittivity_tensor": [[3.77, 0, 0], [0, 3.77, 0], [0, 0, 6.24]], "born_charges_e": [{"site": "Cu", "mean": 0.57, "tensor": [[0.71, 0, 0], [0, 0.71, 0], [0, 0, 0.29]]}, {"site": "C", "mean": 0.4, "tensor": [[-0.3, 0, 0], [0, -0.3, 0], [0, 0, 1.8]]}, {"site": "N", "mean": -0.56, "tensor": [[-0.29, 0, 0], [0, -0.29, 0], [0, 0, -1.09]]}, {"site": "S", "mean": -0.41, "tensor": [[-0.12, 0, 0], [0, -0.12, 0], [0, 0, -1.0]]}], "infrared_active_frequencies_cm-1": [119, 203, 275, 426, 782, 2198], "permittivity_that_each_adds": [0.69, 0.01, 0.02, 0.0, 0.01, 0.02], "other_optical_frequencies_cm-1": [], "highest_polar_longitudinal_frequency_cm-1": 2207}, "measured": ["Measured: highest zone-centre phonon 2173 cm⁻¹ (3-layer polytype, powder, Raman)."], "structure": {"cell": {"a": 3.788, "c": 16.378}, "sites": [["Cu", "3a", 0, 0, 0], ["C", "3a", 0, 0, 0.1861], ["N", "3a", 0, 0, 0.115], ["S", "3a", 0, 0, 0.2876]], "relaxed_in": "r²SCAN", "starting_structure": "a calculated one from the Materials Project"}, "ground_state": {"method": "r²SCAN", "program": "dft", "energy_above_hull_meV_per_atom": 286, "magnetic_order": "none"}, "notes_on_the_results": {"notes": ["Of the 0.75 that the ions add to the mean permittivity, 0.69 comes from the vibration at 119 cm⁻¹ (kinetic energy 49% N, 30% Cu and 20% C). The polar vibrations' mean frequency, weighted by what each adds and taken over inverse squares, is 123 cm⁻¹.", "The lowest optical vibration's kinetic energy is 49% N, 30% Cu and 20% C, and the highest one's 58% C and 42% N."]}, "run_times": {"this_property": ["r²SCAN DFPT Γ-point phonons, permittivity and Born charges with their ground state (4 atoms, 196 k-points, 256-point k-mesh for the field's response in a reduced basis): 2.8 min on 4 vCPUs (AMD EPYC)."]}}